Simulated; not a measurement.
{"formula": "RuZn15", "space_group": "P-6m2", "property": "Mössbauer parameters", "of": {"nucleus": "99Ru"}, "method": {"name": "r²SCAN", "program": "dft", "known_error": "In our tests its isomer shifts missed 11 measured ones by 0.06 mm/s on average, of a range of 1.9."}, "notes": ["The parameters are for atoms at rest. Velocities are for the γ ray of 89.4 keV. The coupling is eQVzz, for the excited level's tabulated quadrupole moment Q of +231 mb (Stone, IAEA, INDC(NDS)-0833, 2021).", "The isomer shift is against Ru metal, from the density at the nucleus by a straight line that is fitted to the measured shifts of 11 sites. Four of those are complex ions, which we calculated in salts of our own choice. We haven't compared this nucleus's calculated couplings with measured ones."], "caution": "Some of these results are doubtful; see the notes after them.", "structure": {"cell": {"a": 5.462, "c": 8.61}, "sites": [["Ru", "1a", 0, 0, 0], ["Zn", "1b", 0, 0, 0.5], ["Zn", "2h", "1/3", "2/3", 0.257], ["Zn", "3j", 0.4973, 0.5027, 0], ["Zn", "3k", 0.5013, 0.4987, 0.5], ["Zn", "6n", 0.8344, 0.1656, 0.2469]], "relaxed_in": "r²SCAN", "starting_structure": "a calculated one from the Alexandria database"}, "values": {"sites": {"Ru": {"isomer_shift_mm_per_s": -0.63, "quadrupole_coupling_mm_per_s": -0.15, "Vzz_1e21_V_per_m2": -1.99, "asymmetry": 0, "Vzz_axis": "along c"}}}, "ground_state": {"method": "r²SCAN", "program": "dft", "energy_above_hull_meV_per_atom": 38, "magnetic_order": "none"}, "notes_on_the_results": {"notes": ["At Ru, a coarser mesh of k-points changes the quadrupole coupling by 0.03 mm/s.", "By Löwdin's projections, Ru's d orbitals hold 8.10 electrons, and dxy + dx²−y² − (dxz + dyz)/2 − dz² is −0.05, with z along the axis of Vzz. These counts move charge from anions to cations, so they compare only between sites with like neighbours, and to about 0.03 electron. A positive imbalance makes Vzz more positive, but uneven p orbitals, which aren't counted, often outweigh it."]}, "run_times": {"this_property": ["r²SCAN single point with electric field gradients (16 atoms, 1,152 k-points): 20 s on 16 vCPUs (AMD EPYC).", "r²SCAN single point with electric field gradients (16 atoms, 486 k-points): 41 s on 4 vCPUs (AMD EPYC).", "r²SCAN single point (16 atoms, 1,152 k-points): 32 s on 16 vCPUs (AMD EPYC).", "Together these used 17 vCPU-minutes."]}}